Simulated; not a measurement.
{"formula": "Y3Ir5B2", "space_group": "P4/mbm", "property": "electric field gradients and quadrupole couplings", "method": {"name": "r²SCAN", "program": "dft", "known_error": "These runs use's own PAW data, which differ from the ground state's."}, "notes": ["The gradients are for atoms at rest. Vzz is the tensor's principal value of largest size. A coupling is the size of eQVzz/h, for the isotope's tabulated quadrupole moment Q (Stone, IAEA, INDC(NDS)-0833, 2021). A site's number counts its element's sites in the structure's order.", "Spin–orbit coupling is left out, which can move the gradients at and beside Ir. In our tests it moved some heavy elements' by next to nothing, and Bi's in Bi₂Se₃ by over half."], "caution": "Some of these results are doubtful; see the notes after them.", "structure": {"cell": {"a": 9.932, "c": 3.196}, "sites": [["Y", "2a", 0, 0, 0], ["Y", "4g", 0.1773, 0.6773, 0], ["Ir", "2c", 0, 0.5, 0.5], ["Ir", "8j", 0.0697, 0.2334, 0.5], ["B", "4g", 0.3817, 0.8817, 0]], "relaxed_in": "r²SCAN", "starting_structure": "a guess, made by putting other elements into a known structure and scaling its cell"}, "values": {"sites": {"Y1": {"Vzz_1e21_V_per_m2": 3.17, "asymmetry": 0.0}, "Y2": {"Vzz_1e21_V_per_m2": 6.62, "asymmetry": 0.08}, "Ir1": {"Vzz_1e21_V_per_m2": -18.8, "asymmetry": 0.96, "Vzz_axis": "at right angles to c", "isotope": "191Ir", "quadrupole_coupling_size_MHz": 372, "highest_NQR_line_MHz": 212}, "Ir2": {"Vzz_1e21_V_per_m2": -7.66, "asymmetry": 0.8, "Vzz_axis": "at right angles to c", "isotope": "191Ir", "quadrupole_coupling_size_MHz": 151, "highest_NQR_line_MHz": 83.2}, "B": {"Vzz_1e21_V_per_m2": 0.29, "asymmetry": 0.27, "isotope": "11B", "quadrupole_coupling_size_MHz": 0.282, "highest_NQR_line_MHz": 0.143}}}, "ground_state": {"method": "r²SCAN", "program": "dft", "energy_above_hull_meV_per_atom": 62, "magnetic_order": "none"}, "notes_on_the_results": {"notes": ["By Löwdin's projections in the DFT code, Ir1's d orbitals hold 7.89 electrons, and dxy + dx²−y² − (dxz + dyz)/2 − dz² is +0.19, with z along the axis of Vzz; Ir2's d orbitals hold 7.97 electrons, and dxy + dx²−y² − (dxz + dyz)/2 − dz² is +0.11, with z along the axis of Vzz. These counts move charge from anions to cations, so they compare only between sites with like neighbours, and to about 0.03 electron. A positive imbalance makes Vzz more positive, but uneven p orbitals, which aren't counted, often outweigh it.", "The gradient at Ir1 and Ir2 is less sure than the known error says.", "At Y1, Y2 and B, a coarser mesh of k-points may change the gradient by up to a quarter, or by 0.04 × 10²¹ V/m² where it is small.", "Where the asymmetry is near 1, Vzz's sign and axis say little."]}, "run_times": {"this_property": ["r²SCAN single point with electric field gradients (20 atoms, 600 k-points): 53 s on 4 vCPUs (Intel Xeon).", "r²SCAN single point with electric field gradients on a coarser k-mesh as a check (20 atoms, 288 k-points): 59 s on 4 vCPUs (Intel Xeon).", "r²SCAN single point (20 atoms, 288 k-points): 20 s on 16 vCPUs (Intel Xeon).", "Together these used 13 vCPU-minutes."]}}